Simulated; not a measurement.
{"formula": "CuCoFeF6", "space_group": "P4_2nm", "property": "Bader charges", "method": {"name": "r²SCAN+U (U = 2.3 eV on Co and 2.5 eV on Fe), with Bader's analysis of the density", "program": "our DFT code", "known_error": "In our tests on over 100 crystals, our DFT code's and VASP's mean charges of an element differed by 0.01 e in the median, and by about 0.3 e at most, in perchlorates, where our DFT code's match a calculation with all the electrons."}, "notes": ["A Bader charge is not an oxidation state: in a salt it's usually smaller, and in an alloy it also counts how the atoms share the space.", "Our own script averages the atoms' charges, and gives any maximum of the density on a bond between two like atoms of a non-metal or metalloid to those atoms.", "The remaining notes are on the crystal's structure and ground state.", "r²SCAN+U can choose the wrong magnetic order, or give one to a crystal that really has none."], "caution": "The crystal's structure or ground state is in some doubt; see the notes after the results.", "values": {"mean_charges_e": {"Cu": 1.36, "Co": 1.56, "Fe": 1.7, "F": -0.77}, "mean_basin_volumes_Å3": {"Cu": 9.3, "Co": 9.2, "Fe": 9.3, "F": 12.8}}, "structure": {"cell": {"a": 4.631, "c": 9.775}, "sites": [["Cu", "2a", 0, 0, 0], ["Co", "2a", 0, 0, 0.3337], ["Fe", "2a", 0, 0, 0.6667], ["F", "4c", 0.1983, 0.1983, 0.1699], ["F", "4c", 0.2036, 0.2036, 0.4985], ["F", "4c", 0.1984, 0.1984, 0.8316]], "relaxed_in": "r²SCAN+U (U = 2.3 eV on Co and 2.5 eV on Fe)", "starting_structure": "a calculated one from the Alexandria database"}, "ground_state": {"method": "r²SCAN+U", "program": "our DFT code", "energy_above_hull_meV_per_atom": 27, "magnetic_order": "ferrimagnetic", "kind_of_order_is_decided_in_this_method": false}, "notes_on_the_results": {"notes": ["The remaining notes are on the crystal's structure and ground state.", "The magnetic order is undecided, since the lowest states are too close to rank with confidence.", "The crystal has moments on Cu, which has no U, and in our tests on such compounds so narrow a gap in r²SCAN+U was typically a seventh of HSE06's."]}, "run_times": {"this_property": ["Our DFT code, r²SCAN+U single point with Bader charges (18 atoms, 200 k-points, spin-polarised): 1.8 min on 4 vCPUs (AMD EPYC)."]}}